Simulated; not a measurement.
{"formula": "BaIr2Cu", "space_group": "R3m", "property": "surface energy and work function", "of": {"face": "(0 1 -1 2)", "terminations": ["Cu, with BaIr at 1.29 Å beneath it as cut", "Ir, with BaIr at 1.23 Å beneath it as cut"]}, "method": {"name": "r²SCAN on a slab", "program": "dft", "known_error": "In our r²SCAN tests on four faces of Fe and Ni, work functions were 0.25 to 1.0 eV too low, and Fe's mean surface energy matched measurement; other magnets' are untested."}, "notes": ["The slab was started in the crystal's magnetic order, and no other was tried at the face.", "The surface stress is rough: in our test on one face of a metal, it went from 0.8 to 1.9 N/m with the mesh and the thickness.", "The moments are sizes, for each element's outermost atoms, however deep those lie. Each is within a sphere whose radius is about 0.4 of its atom's shortest bond, so a change in that bond at the face changes the value by that alone.", "The cut breaks 15.0 Ba–Ir (3.54 to 3.88 Å), 11.3 Ir–Cu (2.56 to 2.58 Å), 7.5 Ba–Cu (3.56 Å) and 3.8 Ir–Ir (2.52 Å) bonds per nm², for the two new faces together.", "The slab's two sides differ, so its energy and stress are their means, and any pair of numbers is in the order of the terminations.", "The slab is bare and stoichiometric. A learned potential (PET-OMat) chose its cut and starting positions, from which r²SCAN relaxed it, with its middle held. A reconstruction may have been missed, and no other thickness was tried.", "The values leave out spin–orbit coupling.", "The remaining notes are on the crystal's structure and ground state.", "The magnetic orders were compared without spin–orbit coupling, which is strong on Ir, and can change which is lowest.", "r²SCAN can give a metal moments that are too large, or that the real one lacks, and can choose the wrong order."], "caution": "The crystal's structure or ground state is in some doubt; see the notes after the results.", "values": {"mean_surface_energy_J_per_m2": 1.43, "work_function_eV": [3.5, 4.07], "mean_tensile_surface_stress_averaged_over_directions_N_per_m": 0.9, "outer_atoms_move_out_from_slab_middle_A": [{"Cu": -0.08}, {"Ir": -0.19}], "moment_within_spheres_of_topmost_atoms_μB": [{"Ir": 0.3}, {"Ir": 0.03}], "their_moment_within_spheres_in_the_crystal_μB": [{"Ir": 0.51}, {"Ir": 0.49}]}, "structure": {"cell": {"a": 4.368, "c": 16.655}, "sites": [["Ba", "3a", 0, 0, 0], ["Ir", "3a", 0, 0, 0.1844], ["Ir", "3a", 0, 0, 0.5105], ["Cu", "3a", 0, 0, 0.8178]], "relaxed_in": "r²SCAN", "starting_structure": "a calculated one from the Alexandria database", "slab": {"atoms": 12, "thickness_A": 10.3, "surface_cell": {"a": 4.37, "b": 6.1, "gamma": 90.0}}}, "ground_state": {"method": "r²SCAN", "program": "dft", "energy_above_hull_meV_per_atom": 44, "magnetic_order": "ferromagnetic", "kind_of_order_is_decided_in_this_method": false}, "notes_on_the_results": {"notes": ["Another cut of this face gives 1.42 J/m², as the mean of its two sides.", "The remaining notes are on the crystal's structure and ground state.", "The magnetic order is undecided, since the lowest states are too close to rank with confidence."]}, "run_times": {"this_property": ["The learned potential PET-OMat, first guess at the structure, which DFT may not use (4 atoms): 14 s on 4 vCPUs (AMD EPYC).", "The learned potential PET-OMat, screening and relaxations of candidate slabs, 3 runs (at most 96 atoms): from 25 s (1 face) to 2.0 min (13 faces) on 16 vCPUs, summing to 2.8 min.", "r²SCAN relaxation in a fixed cell, 7 runs (spin-polarised, cell with vacuum): from 29 s (12 atoms, 81 k-points, 5 steps) to 3.5 min (24 atoms, 30 k-points, 5 steps) on 16 vCPUs, summing to 11 min.", "r²SCAN single point, 9 runs (spin-polarised): from 32 s (12 atoms, 117 k-points, cell with vacuum) to 6.0 min (24 atoms, 63 k-points, cell with vacuum) on 16 vCPUs, summing to 16 min.", "r²SCAN single point, 2 runs (4 atoms, spin-polarised): 72 s (2,028 k-points) and 2.4 min (2,223 k-points) on 4 vCPUs (AMD EPYC).", "Together these used 8.2 vCPU-hours.", "These runs were for 6 cuts of its faces together."]}}